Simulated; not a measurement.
{"formula": "V4(P4O13)(PO4)(P2O7)", "space_group": "P-1", "property": "orbital make-up of the electronic states", "method": {"name": "r²SCAN+U (U = 1 eV on V), with Löwdin's projections of the states", "program": "our DFT code", "known_error": "In our tests on eleven compounds of Cr to Ni, VASP's U, which acts on other orbitals than our DFT code's, gave the d states 1 to 9 points more of the valence edge, in one made the lowest empty state another band's, and moved the d states' centre up by up to 0.4 eV and the anion's p down by up to 0.6 in the five where those were compared, while another choice of orbitals often changes a share by 10 to 60% of itself."}, "notes": ["Our DFT code projects the states on free atoms' orbitals, made orthogonal by Löwdin's method, and our own script averages over energy, so counts and shares are approximate.", "A shell's centre is the mean energy of the middle 80% of its filled states, over all its element's atoms, and its marks are the means around their 10% and 90% points. Its count includes its share of the bonds, so a formally empty shell has one too.", "Energies are from the valence-band top, and states are counted down to −12 eV. A shell may have gaps between its marks, so its centre is a mean and needn't be a level. Weight in a distant band can pull a mark far out, and the centre too.", "The U lowers the filled states of the shell that it acts on and raises the empty ones, so these figures depend on its size.", "The shares of the highest filled and the lowest empty state are means over any states that are degenerate with them. Those within 0.3 eV can differ, since a flatter band nearby can outweigh that state.", "The rest of the states lies in shells that aren't named, such as most elements' outer s, or in no orbital, as between the atoms. Most metals' empty p shells aren't projected on, so their neighbours' counts and shares take in part of that weight.", "The remaining notes are on the crystal's structure and ground state.", "In our tests on oxides, the gap in r²SCAN with a U missed measured ones by 0.5 eV on average, and was about as often too wide as too narrow.", "r²SCAN+U can choose the wrong magnetic order, or give one to a crystal that really has none."], "caution": "Some of these results are doubtful; see the notes after them.", "structure": {"cell": {"a": 10.077, "b": 10.265, "c": 10.692, "alpha": 109.04, "beta": 111.67, "gamma": 104.75}, "sites": [["V", "2i", 0, 0.3942, 0.2416], ["V", "2i", 0.0135, 0.1608, 0.3872], ["V", "2i", 0.4869, 0.3303, 0.9123], ["V", "2i", 0.4972, 0.1101, 0.4227], ["P", "2i", 0.2295, 0.6746, 0.6126], ["P", "2i", 0.2389, 0.4678, 0.7432], ["P", "2i", 0.2485, 0.1113, 0.9762], ["P", "2i", 0.2528, 0.0432, 0.5534], ["P", "2i", 0.2732, 0.2808, 0.2709], ["P", "2i", 0.3045, 0.5602, 0.2405], ["P", "2i", 0.3101, 0.8803, 0.0627], ["O", "2i", 0.1056, 0.0026, 0.827], ["O", "2i", 0.1145, 0.7107, 0.6686], ["O", "2i", 0.1254, 0.4857, 0.1735], ["O", "2i", 0.1309, 0.5086, 0.8029], ["O", "2i", 0.1324, 0.778, 0.9451], ["O", "2i", 0.138, 0.2853, 0.3033], ["O", "2i", 0.1344, 0.5552, 0.4454], ["O", "2i", 0.138, 0.9167, 0.5554], ["O", "2i", 0.1521, 0.3227, 0.5996], ["O", "2i", 0.1614, 0.0759, 0.4263], ["O", "2i", 0.1873, 0.1624, 0.0953], ["O", "2i", 0.3126, 0.6004, 0.7084], ["O", "2i", 0.3362, 0.9387, 0.2228], ["O", "2i", 0.3479, 0.1842, 0.7081], ["O", "2i", 0.3504, 0.0268, 0.0331], ["O", "2i", 0.3474, 0.5682, 0.1229], ["O", "2i", 0.3517, 0.2543, 0.9906], ["O", "2i", 0.361, 0.8138, 0.6523], ["O", "2i", 0.365, 0.4421, 0.2914], ["O", "2i", 0.3753, 0.998, 0.5129], ["O", "2i", 0.3819, 0.4794, 0.8725], ["O", "2i", 0.3813, 0.7086, 0.3814], ["O", "2i", 0.3863, 0.2398, 0.3651], ["O", "2i", 0.4109, 0.8046, 0.032]], "relaxed_in": "r²SCAN+U (U = 1 eV on V)", "starting_structure": "a calculated one from the Materials Project"}, "values": {"filled_shells": {"V 3d": {"electrons_per_atom": 3.0, "centre_eV": -2.9, "lower_mark_eV": -7.6, "upper_mark_eV": -0.2}, "P 3p": {"electrons_per_atom": 1.0, "centre_eV": -7.14, "lower_mark_eV": -10.5, "upper_mark_eV": -3.8}, "O 2p": {"electrons_per_atom": 5.0, "centre_eV": -4.8, "lower_mark_eV": -8.4, "upper_mark_eV": -2.4}}, "shares_within_0.3_eV_of_the_valence_band_top_percent": {"V 3d": 74, "O 2p": 22, "P 3p": 1, "the rest": 2}, "shares_within_0.3_eV_of_the_conduction_band_bottom_percent": {"V 3d": 74, "O 2p": 23, "P 3p": 1, "the rest": 2}, "shares_of_the_highest_filled_state_percent": {"V 3d": 71, "O 2p": 26, "the rest": 3}, "shares_of_the_lowest_empty_state_percent": {"V 3d": 74, "O 2p": 23, "P 3p": 1, "the rest": 2}, "other_spins_edge_below_the_valence_band_top_eV": 1.73, "other_spins_edge_above_the_conduction_band_bottom_eV": 1.15, "top_and_bottom_have_opposite_spins": false}, "ground_state": {"method": "r²SCAN+U", "program": "our DFT code", "energy_above_hull_meV_per_atom": 8, "magnetic_order": "ferromagnetic", "kind_of_order_is_decided_in_this_method": false}, "notes_on_the_results": {"notes": ["What a shell has below the lowest energy that is counted, as in the 2s bands of N, O and F, is left out, so its count can be short. That limit may run through a band here, so the marks and centres of P 3p may depend on it.", "The remaining notes are on the crystal's structure and ground state.", "The magnetic order is undecided, since the lowest states are too close to rank with confidence.", "The electrons with a U may settle in several states, and this is the lowest that a search found in this cell."]}, "run_times": {"this_property": ["Our DFT code, r²SCAN+U single point with density of states (70 atoms, 4×4×4 k-mesh, 7×7×7 k-mesh for the density of states, spin-polarised): 19 min on 16 vCPUs (AMD EPYC)."]}}